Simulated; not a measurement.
{"formula": "AgMo6Te6", "space_group": "C2/m", "property": "surface energy and work function", "of": {"face": "(2 0 -1)", "termination": "Te, with Te at 1.14 Å and Mo at 1.68 Å beneath it as cut"}, "method": {"name": "r²SCAN+rVV10 on a slab", "program": "dft", "known_error": "In our r²SCAN tests, work functions were 0.2 eV too low on average and up to 0.7 (37 faces of 16 crystals), and five elements' mean surface energies within 21% of measurement; compounds' are untested."}, "notes": ["The surface stress is rough: in our test on one face of a metal, it went from 0.8 to 1.9 N/m with the mesh and the thickness.", "Layers, chains or molecules can stay where the learned potential left them, with forces under the limit, so the outer atoms' moves are unsure.", "The cut breaks no bond between nearest neighbours.", "The slab is bare and stoichiometric. A learned potential (PET-OMat) chose its cut and starting positions, from which r²SCAN+rVV10 relaxed it. A reconstruction may have been missed, and no other thickness was tried.", "The values leave out spin–orbit coupling."], "structure": {"cell": {"a": 17.676, "b": 4.57, "c": 9.269, "beta": 119.44}, "sites": [["Ag", "2a", 0, 0, 0], ["Mo", "4i", 0.1532, 0, 0.3784], ["Mo", "4i", 0.2841, 0, 0.6861], ["Mo", "4i", 0.3143, 0, 0.4341], ["Te", "4i", 0.1148, 0, 0.6389], ["Te", "4i", 0.1822, 0, 0.1006], ["Te", "4i", 0.46, 0, 0.7498]], "relaxed_in": "r²SCAN+rVV10", "starting_structure": "a measured one from the Crystallography Open Database", "slab": {"atoms": 26, "thickness_A": 15.6, "surface_cell": {"a": 4.57, "b": 9.42, "gamma": 76.0}}}, "values": {"surface_energy_J_per_m2": 0.19, "cleavage_energy_meV_per_A2": 23.2, "work_function_eV": 4.97, "tensile_surface_stress_averaged_over_directions_N_per_m": 0.1, "outer_atoms_move_out_from_slab_middle_A": {"Te": 0.01}}, "ground_state": {"method": "r²SCAN+rVV10", "program": "dft", "energy_above_hull_meV_per_atom": 0, "magnetic_order": "none"}, "run_times": {"this_property": ["The learned potential PET-OMat, first guess at the structure, which DFT may not use (13 atoms): 10 s on 4 vCPUs (AMD EPYC).", "The learned potential PET-OMat, screening and relaxations of candidate slabs, 3 runs (at most 112 atoms): from 60 s (1 face) to 4.7 min (17 faces) on 16 vCPUs (AMD EPYC), summing to 7.3 min.", "r²SCAN+rVV10 relaxation in a fixed cell, 4 runs (cell with vacuum): from 70 s (26 atoms, 32 k-points, 5 steps) to 2.1 min (39 atoms, 24 k-points, 6 steps) on 16 vCPUs (AMD EPYC), summing to 6.4 min.", "r²SCAN+rVV10 single point, 8 runs: from 49 s (26 atoms, 72 k-points, cell with vacuum) to 2.1 min (52 atoms, 36 k-points, cell with vacuum) on 16 vCPUs (AMD EPYC), summing to 10 min.", "Together these used 6.5 vCPU-hours.", "These runs were for 4 cuts of its faces together."]}}